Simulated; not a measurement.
{"material": "amorphous B₁O₀.₉₁N₀.₃₉ on Si", "family": "amorphous insulators on silicon, germanium and other cubic channels", "design": {"channel": "Si", "host": "B", "guest": null, "share": 0.2, "nitrogen": 0.3}, "what": "one periodic stack of amorphous B₁O₀.₉₁N₀.₃₉ and Si(001), with two interfaces", "formula": "B69N31O73Si88", "method": "A stack is periodic, with two abrupt interfaces on Si(001), and has no native oxide, interlayer, hydrogen or fixed charge. The insulator has just enough extra anions to take the electrons of the faces' cut bonds. The insulator was melted and quenched between the faces by the learned potential PET-MAD, with every mass set to 25 u, under restraints that keep the channel whole, its back bonds free of anions, the anions apart and the film unpolarised. Then r²SCAN relaxed it for up to about eight steps at one k-point, with the channel's inner planes held, and lined up the two sides by the potentials at their atoms. The insulator's edges are medians over 6 cells of the glass alone, which PET-MAD quenched and r²SCAN relaxed. They are from PBE0 with 1/ε∞ of exact exchange, in one snapshot of PET-MAD's zero-point and 300 K vibrations. The channel's edges are HSE06's at r²SCAN's lattice, with the valence edge raised as spin–orbit coupling raises r²SCAN's. The code is our DFT code, but for the channel's lattice and spin–orbit shift and the glass's ε∞, which are VASP's.", "check_against_measurements": {"summary": "This method failed its check, against internal photoemission from one group on 12 channels and photoemission from seven groups on silicon. Between channels, a change in the insulator's conduction edge over the channel's valence edge was 0.68 eV off (root mean square), where 0.5 was allowed and predicting no change gives 0.70. A change of insulator was 0.69 eV off for electrons, against 0.64, and 0.87 for holes, against 0.92. Without silica, both were about twice as far off as predicting no change. Against internal photoemission, the conduction edges of insulators other than silica lay 0.5 eV too low on silicon, on average, and 0.5 eV too high on germanium. Barriers for holes were 0.7 eV too high on average, and Al₂O₃'s and HfO₂'s on silicon 0.9 to 2.3 eV too high. Nine of the alloy channels weren't compared, SiGe among them. The channel's gap, which the barrier for electrons subtracts, is unchecked, as are the density, the permittivity and the bonds.", "properties": {}}, "caveats": ["The potential feels no long-range field, and it sets where the ions near the interface end up, and so the interface's dipole. Melting eight pairs again in r²SCAN moved their mean barriers by up to 0.7 eV, and the standard errors leave that out.", "A stack has a gap if r²SCAN gives it over 0.3 eV at its one k-point. The others are averaged in, and the mean is unsound if they are the majority.", "By our own rule, a cell is partly crystallised if its cations' strongest Bragg peak is over half a perfect crystal's. Glassy ones have 0.15 to 0.4 of it, and some lie between.", "The hybrid's gaps of these glasses can miss those of real films by about 2 eV either way. Silica's is 9.9 eV against a measured 8.9 (Afanas'ev and Stesmans, 2000)."], "this_stack": {"electron_barrier_ev": 4.93, "hole_barrier_ev": 2.064, "r2scan_gap_at_one_k_point_ev": 0.024}, "mean_of_all_stacks": {"electron_barrier_ev": 3.81, "hole_barrier_ev": 3.181, "percent_with_a_gap": 50.0}, "partly_crystallised": false, "strongest_bragg_peak_of_the_cations": 0.208, "mean_atom_of_the_channel_faces": {"bonds_to_insulator_anions": 1.875, "bonds_to_insulator_cations": 0.0, "bonds_along_the_face": 0.125, "share_with_under_four_bonds": 0.0}, "largest_force_left_ev_angstrom": 0.899, "quench_ps": 13.8, "structure_from_learned_potential": {"lattice_angstrom": [[10.88, 0.0, 0.0], [0.0, 10.88, 0.0], [0.0, 0.0, 35.137]], "sites_fractional": [["Si", 0.9432, 0.9484, 0.3889], ["Si", 0.265, 0.2088, 0.394], ["Si", 0.9537, 0.4339, 0.374], ["Si", 0.2746, 0.7787, 0.3838], ["Si", 0.4863, 0.9776, 0.3767], ["Si", 0.7789, 0.2976, 0.384], ["Si", 0.5517, 0.5318, 0.3841], ["Si", 0.7501, 0.7407, 0.3764], ["Si", 0.1464, 0.3628, 0.3565], ["Si", 0.3717, 0.1199, 0.3432], ["Si", 0.1145, 0.8762, 0.3497], ["Si", 0.3807, 0.6218, 0.351], ["Si", 0.633, 0.3826, 0.3431], ["Si", 0.8691, 0.1209, 0.3532], ["Si", 0.6271, 0.8696, 0.341], ["Si", 0.8834, 0.6106, 0.3441], ["Si", 0.9998, 0.2495, 0.3146], ["Si", 0.24, 0.9957, 0.3086], ["Si", 0.0035, 0.7478, 0.3091], ["Si", 0.2508, 0.4971, 0.3128], ["Si", 0.5003, 0.2516, 0.309], ["Si", 0.7516, 0.0061, 0.3088], ["Si", 0.4939, 0.7439, 0.3078], ["Si", 0.7527, 0.502, 0.305], ["Si", 0.125, 0.125, 0.2709], ["Si", 0.375, 0.375, 0.2709], ["Si", 0.125, 0.625, 0.2709], ["Si", 0.375, 0.875, 0.2709], ["Si", 0.625, 0.125, 0.2709], ["Si", 0.875, 0.375, 0.2709], ["Si", 0.625, 0.625, 0.2709], ["Si", 0.875, 0.875, 0.2709], ["Si", 0.0, 0.0, 0.2322], ["Si", 0.25, 0.25, 0.2322], ["Si", 0.0, 0.5, 0.2322], ["Si", 0.25, 0.75, 0.2322], ["Si", 0.5, 0.0, 0.2322], ["Si", 0.75, 0.25, 0.2322], ["Si", 0.5, 0.5, 0.2322], ["Si", 0.75, 0.75, 0.2322], ["Si", 0.125, 0.375, 0.1935], ["Si", 0.375, 0.125, 0.1935], ["Si", 0.125, 0.875, 0.1935], ["Si", 0.375, 0.625, 0.1935], ["Si", 0.625, 0.375, 0.1935], ["Si", 0.875, 0.125, 0.1935], ["Si", 0.625, 0.875, 0.1935], ["Si", 0.875, 0.625, 0.1935], ["Si", 0.0, 0.25, 0.1548], ["Si", 0.25, 0.0, 0.1548], ["Si", 0.0, 0.75, 0.1548], ["Si", 0.25, 0.5, 0.1548], ["Si", 0.5, 0.25, 0.1548], ["Si", 0.75, 0.0, 0.1548], ["Si", 0.5, 0.75, 0.1548], ["Si", 0.75, 0.5, 0.1548], ["Si", 0.125, 0.125, 0.1161], ["Si", 0.375, 0.375, 0.1161], ["Si", 0.125, 0.625, 0.1161], ["Si", 0.375, 0.875, 0.1161], ["Si", 0.625, 0.125, 0.1161], ["Si", 0.875, 0.375, 0.1161], ["Si", 0.625, 0.625, 0.1161], ["Si", 0.875, 0.875, 0.1161], ["Si", 0.0006, 0.0058, 0.0758], ["Si", 0.2551, 0.2439, 0.0771], ["Si", 0.9981, 0.4989, 0.076], ["Si", 0.2439, 0.7553, 0.0769], ["Si", 0.4996, 0.0052, 0.0764], ["Si", 0.7507, 0.2494, 0.0743], ["Si", 0.4967, 0.5017, 0.0781], ["Si", 0.7552, 0.7428, 0.0779], ["Si", 0.1291, 0.3703, 0.0401], ["Si", 0.3755, 0.1247, 0.0337], ["Si", 0.1336, 0.891, 0.0362], ["Si", 0.36, 0.6179, 0.0408], ["Si", 0.6201, 0.382, 0.0381], ["Si", 0.8792, 0.1254, 0.0326], ["Si", 0.632, 0.8745, 0.0429], ["Si", 0.8735, 0.6206, 0.035], ["Si", 0.0426, 0.2292, 0.9975], ["Si", 0.2427, 0.0214, 0.9883], ["Si", 0.9915, 0.7732, 0.0039], ["Si", 0.2522, 0.4823, 0.9981], ["Si", 0.47, 0.2884, 0.9999], ["Si", 0.776, 0.9609, 0.0005], ["Si", 0.4931, 0.7499, 0.0118], ["Si", 0.7494, 0.4851, 0.9942], ["O", 0.7616, 0.5309, 0.7431], ["B", 0.9932, 0.2742, 0.5703], ["N", 0.1968, 0.5158, 0.758], ["O", 0.4042, 0.3432, 0.8825], ["B", 0.6154, 0.5712, 0.84], ["O", 0.0418, 0.642, 0.4405], ["N", 0.2312, 0.3109, 0.7868], ["B", 0.0326, 0.4391, 0.5179], ["B", 0.9404, 0.4742, 0.6743], ["B", 0.5935, 0.4714, 0.672], ["O", 0.8242, 0.9396, 0.731], ["B", 0.1501, 0.9729, 0.4961], ["O", 0.5811, 0.6702, 0.9833], ["O", 0.4907, 0.8363, 0.9342], ["O", 0.2248, 0.7389, 0.4253], ["B", 0.3542, 0.0341, 0.5078], ["B", 0.6005, 0.2074, 0.9302], ["B", 0.1298, 0.162, 0.6856], ["B", 0.0894, 0.8568, 0.5983], ["O", 0.1573, 0.447, 0.5087], ["B", 0.7507, 0.0574, 0.9295], ["B", 0.9598, 0.5772, 0.8325], ["B", 0.415, 0.2233, 0.8929], ["O", 0.1412, 0.1298, 0.4048], ["N", 0.623, 0.8692, 0.4883], ["B", 0.3201, 0.9998, 0.9009], ["B", 0.5356, 0.9625, 0.7824], ["B", 0.0675, 0.0905, 0.6182], ["B", 0.6586, 0.3485, 0.8359], ["O", 0.081, 0.7168, 0.9705], ["N", 0.1295, 0.1134, 0.6496], ["O", 0.1448, 0.0947, 0.7194], ["O", 0.7096, 0.4899, 0.502], ["O", 0.8841, 0.8646, 0.9865], ["O", 0.082, 0.0595, 0.7836], ["O", 0.4421, 0.9657, 0.8843], ["N", 0.9693, 0.2073, 0.7432], ["O", 0.0183, 0.6234, 0.9135], ["O", 0.7186, 0.7477, 0.748], ["B", 0.2035, 0.5811, 0.7226], ["O", 0.228, 0.9509, 0.8766], ["B", 0.9688, 0.0438, 0.5711], ["B", 0.406, 0.2962, 0.4605], ["N", 0.3286, 0.6275, 0.5702], ["N", 0.7218, 0.3395, 0.6078], ["N", 0.4378, 0.0193, 0.473], ["B", 0.847, 0.2162, 0.7581], ["N", 0.3755, 0.1223, 0.5339], ["B", 0.7256, 0.8069, 0.503], ["O", 0.0509, 0.901, 0.5031], ["O", 0.6809, 0.5155, 0.9526], ["O", 0.6437, 0.6465, 0.3937], ["B", 0.6244, 0.125, 0.8237], ["O", 0.5383, 0.4487, 0.4225], ["B", 0.1313, 0.9446, 0.7851], ["O", 0.8432, 0.8532, 0.4979], ["O", 0.6178, 0.4603, 0.8236], ["O", 0.7463, 0.3383, 0.864], ["N", 0.0355, 0.9669, 0.5977], ["B", 0.815, 0.8156, 0.7317], ["B", 0.1835, 0.2164, 0.8901], ["B", 0.5224, 0.887, 0.9001], ["N", 0.158, 0.5103, 0.9568], ["N", 0.4837, 0.461, 0.6825], ["O", 0.3894, 0.8402, 0.9919], ["O", 0.9302, 0.1118, 0.851], ["O", 0.7246, 0.1818, 0.928], ["O", 0.605, 0.2481, 0.8209], ["O", 0.9019, 0.4199, 0.6411], ["O", 0.5336, 0.2898, 0.4664], ["O", 0.5315, 0.1811, 0.8987], ["O", 0.0106, 0.5663, 0.7964], ["O", 0.9011, 0.4754, 0.846], ["O", 0.2846, 0.5474, 0.6952], ["N", 0.8381, 0.8441, 0.3962], ["B", 0.8218, 0.0641, 0.8633], ["B", 0.7878, 0.6483, 0.7357], ["O", 0.1414, 0.1314, 0.9804], ["N", 0.1402, 0.2098, 0.8484], ["B", 0.3966, 0.8836, 0.9557], ["O", 0.2609, 0.9463, 0.5107], ["O", 0.7104, 0.306, 0.426], ["N", 0.6416, 0.8361, 0.8839], ["O", 0.9949, 0.5847, 0.6724], ["B", 0.0014, 0.6678, 0.7023], ["B", 0.9133, 0.3668, 0.9453], ["O", 0.8533, 0.7731, 0.902], ["B", 0.7778, 0.409, 0.635], ["O", 0.8952, 0.3967, 0.909], ["N", 0.5334, 0.2455, 0.5735], ["B", 0.3029, 0.4164, 0.8901], ["B", 0.4457, 0.0956, 0.4401], ["O", 0.7029, 0.6658, 0.8377], ["B", 0.8459, 0.4069, 0.8732], ["O", 0.3352, 0.3769, 0.4783], ["B", 0.0661, 0.117, 0.7488], ["O", 0.3114, 0.1498, 0.8954], ["B", 0.0001, 0.3026, 0.7158], ["N", 0.3109, 0.975, 0.9445], ["O", 0.3551, 0.3798, 0.733], ["B", 0.9309, 0.9221, 0.5135], ["B", 0.9537, 0.5815, 0.46], ["O", 0.1475, 0.0721, 0.4706], ["O", 0.2373, 0.5442, 0.4522], ["O", 0.3802, 0.882, 0.3918], ["O", 0.8294, 0.5847, 0.4502], ["B", 0.4348, 0.6023, 0.5538], ["N", 0.5332, 0.5814, 0.535], ["O", 0.4797, 0.5737, 0.9313], ["O", 0.7957, 0.3308, 0.7622], ["B", 0.2639, 0.6251, 0.8548], ["B", 0.1359, 0.394, 0.9368], ["N", 0.9482, 0.5014, 0.4925], ["N", 0.9227, 0.4088, 0.7108], ["O", 0.9919, 0.0007, 0.4299], ["B", 0.1843, 0.2599, 0.8158], ["B", 0.535, 0.9402, 0.4808], ["O", 0.3611, 0.3838, 0.9843], ["O", 0.5445, 0.2491, 0.9617], ["O", 0.534, 0.0517, 0.8092], ["B", 0.8169, 0.5181, 0.4853], ["O", 0.8469, 0.3818, 0.977], ["B", 0.9453, 0.6969, 0.8906], ["B", 0.265, 0.3989, 0.7599], ["B", 0.4445, 0.5854, 0.8941], ["O", 0.7066, 0.4853, 0.6606], ["B", 0.1356, 0.5532, 0.793], ["N", 0.2358, 0.9011, 0.8076], ["B", 0.5993, 0.351, 0.4393], ["N", 0.1212, 0.6886, 0.7171], ["O", 0.0963, 0.2866, 0.6916], ["O", 0.2805, 0.7495, 0.858], ["O", 0.7227, 0.694, 0.5194], ["O", 0.0326, 0.3187, 0.9537], ["N", 0.1426, 0.7514, 0.596], ["O", 0.9678, 0.6848, 0.8521], ["B", 0.4519, 0.1854, 0.5546], ["B", 0.5787, 0.5885, 0.9544], ["B", 0.7374, 0.0088, 0.7502], ["O", 0.4498, 0.8715, 0.7817], ["B", 0.0401, 0.1458, 0.8664], ["O", 0.285, 0.7872, 0.7499], ["B", 0.6253, 0.294, 0.592], ["O", 0.0798, 0.1444, 0.9036], ["B", 0.7674, 0.8645, 0.8953], ["B", 0.2385, 0.4562, 0.4806], ["O", 0.6217, 0.9635, 0.7538], ["B", 0.3754, 0.4611, 0.7037], ["B", 0.0848, 0.618, 0.9471], ["N", 0.8063, 0.994, 0.8989], ["B", 0.8296, 0.4262, 0.7391], ["O", 0.5322, 0.06, 0.413], ["B", 0.1606, 0.7825, 0.742], ["B", 0.0931, 0.0695, 0.4361], ["O", 0.7059, 0.9949, 0.9606], ["O", 0.204, 0.5717, 0.8252], ["N", 0.3213, 0.5458, 0.8832], ["N", 0.8866, 0.7153, 0.7159], ["B", 0.1672, 0.6409, 0.4415], ["N", 0.9965, 0.3646, 0.5476], ["O", 0.7247, 0.071, 0.8395], ["N", 0.5288, 0.6302, 0.8659], ["O", 0.9055, 0.0151, 0.539], ["B", 0.6258, 0.7215, 0.8652], ["B", 0.649, 0.5892, 0.52], ["N", 0.1977, 0.3485, 0.9054], ["B", 0.3268, 0.8519, 0.7808], ["O", 0.7662, 0.1218, 0.7637], ["B", 0.2476, 0.8688, 0.848], ["B", 0.2385, 0.6867, 0.5848], ["N", 0.3649, 0.2051, 0.4324], ["N", 0.9961, 0.1616, 0.5874], ["O", 0.0838, 0.8664, 0.7579]]}, "structure_after_r2scan": {"lattice_angstrom": [[10.88, 0.0, 0.0], [0.0, 10.88, 0.0], [0.0, 0.0, 35.137]], "sites_fractional": [["Si", 0.9413, 0.9492, 0.3919], ["Si", 0.2607, 0.2153, 0.3959], ["Si", 0.9267, 0.4506, 0.3865], ["Si", 0.2788, 0.7832, 0.3873], ["Si", 0.4844, 0.9851, 0.3768], ["Si", 0.7674, 0.2951, 0.3856], ["Si", 0.5513, 0.536, 0.3857], ["Si", 0.746, 0.745, 0.3789], ["Si", 0.1276, 0.3708, 0.3599], ["Si", 0.3656, 0.1256, 0.3439], ["Si", 0.1144, 0.8747, 0.3521], ["Si", 0.3795, 0.6256, 0.3524], ["Si", 0.628, 0.384, 0.3437], ["Si", 0.866, 0.1226, 0.3544], ["Si", 0.6244, 0.8739, 0.342], ["Si", 0.8766, 0.614, 0.3449], ["Si", 0.0011, 0.247, 0.3148], ["Si", 0.2392, 0.9945, 0.3094], ["Si", 0.0033, 0.7478, 0.3103], ["Si", 0.2468, 0.4976, 0.3146], ["Si", 0.4985, 0.2517, 0.3091], ["Si", 0.7526, 0.006, 0.3094], ["Si", 0.4949, 0.7449, 0.3085], ["Si", 0.7513, 0.5009, 0.3055], ["Si", 0.125, 0.125, 0.2709], ["Si", 0.375, 0.375, 0.2709], ["Si", 0.125, 0.625, 0.2709], ["Si", 0.375, 0.875, 0.2709], ["Si", 0.625, 0.125, 0.2709], ["Si", 0.875, 0.375, 0.2709], ["Si", 0.625, 0.625, 0.2709], ["Si", 0.875, 0.875, 0.2709], ["Si", 0.0, 0.0, 0.2322], ["Si", 0.25, 0.25, 0.2322], ["Si", 0.0, 0.5, 0.2322], ["Si", 0.25, 0.75, 0.2322], ["Si", 0.5, 0.0, 0.2322], ["Si", 0.75, 0.25, 0.2322], ["Si", 0.5, 0.5, 0.2322], ["Si", 0.75, 0.75, 0.2322], ["Si", 0.125, 0.375, 0.1935], ["Si", 0.375, 0.125, 0.1935], ["Si", 0.125, 0.875, 0.1935], ["Si", 0.375, 0.625, 0.1935], ["Si", 0.625, 0.375, 0.1935], ["Si", 0.875, 0.125, 0.1935], ["Si", 0.625, 0.875, 0.1935], ["Si", 0.875, 0.625, 0.1935], ["Si", 0.0, 0.25, 0.1548], ["Si", 0.25, 0.0, 0.1548], ["Si", 0.0, 0.75, 0.1548], ["Si", 0.25, 0.5, 0.1548], ["Si", 0.5, 0.25, 0.1548], ["Si", 0.75, 0.0, 0.1548], ["Si", 0.5, 0.75, 0.1548], ["Si", 0.75, 0.5, 0.1548], ["Si", 0.125, 0.125, 0.1161], ["Si", 0.375, 0.375, 0.1161], ["Si", 0.125, 0.625, 0.1161], ["Si", 0.375, 0.875, 0.1161], ["Si", 0.625, 0.125, 0.1161], ["Si", 0.875, 0.375, 0.1161], ["Si", 0.625, 0.625, 0.1161], ["Si", 0.875, 0.875, 0.1161], ["Si", 0.9999, 0.0064, 0.0764], ["Si", 0.2547, 0.2451, 0.0777], ["Si", 0.996, 0.5007, 0.0767], ["Si", 0.2431, 0.7566, 0.0777], ["Si", 0.4991, 0.0058, 0.0771], ["Si", 0.7495, 0.2508, 0.0751], ["Si", 0.4946, 0.5037, 0.0791], ["Si", 0.7553, 0.7432, 0.0785], ["Si", 0.1276, 0.3731, 0.0418], ["Si", 0.3764, 0.1263, 0.0348], ["Si", 0.1332, 0.8919, 0.0374], ["Si", 0.3577, 0.619, 0.0417], ["Si", 0.6185, 0.3848, 0.0401], ["Si", 0.8772, 0.1277, 0.0337], ["Si", 0.6322, 0.876, 0.0442], ["Si", 0.8724, 0.6216, 0.0353], ["Si", 0.0402, 0.233, 0.9998], ["Si", 0.2404, 0.0248, 0.9913], ["Si", 0.992, 0.7742, 0.0051], ["Si", 0.2501, 0.4828, 0.9994], ["Si", 0.4704, 0.2915, 0.002], ["Si", 0.7759, 0.9625, 0.0022], ["Si", 0.4926, 0.7518, 0.0139], ["Si", 0.7463, 0.4863, 0.9961], ["O", 0.7593, 0.5135, 0.7419], ["B", 0.0087, 0.2591, 0.573], ["N", 0.2111, 0.4993, 0.7605], ["O", 0.4033, 0.3442, 0.8889], ["B", 0.604, 0.5833, 0.8393], ["O", 0.0912, 0.6013, 0.44], ["N", 0.2395, 0.2934, 0.7891], ["B", 0.0502, 0.4255, 0.5222], ["B", 0.943, 0.4595, 0.6772], ["B", 0.5894, 0.439, 0.6696], ["O", 0.8372, 0.9174, 0.7452], ["B", 0.1716, 0.9637, 0.4959], ["O", 0.5789, 0.6704, 0.9857], ["O", 0.4964, 0.848, 0.9386], ["O", 0.2462, 0.7446, 0.4308], ["B", 0.3699, 0.0419, 0.5075], ["B", 0.6013, 0.2101, 0.9331], ["B", 0.1257, 0.1354, 0.6878], ["B", 0.1337, 0.8456, 0.5934], ["O", 0.1707, 0.4644, 0.5197], ["B", 0.75, 0.058, 0.9312], ["B", 0.9633, 0.5526, 0.8348], ["B", 0.4102, 0.2226, 0.8975], ["O", 0.1363, 0.1386, 0.4077], ["N", 0.641, 0.8704, 0.483], ["B", 0.314, 0.0027, 0.9041], ["B", 0.5417, 0.9474, 0.7965], ["B", 0.0884, 0.0697, 0.6183], ["B", 0.6364, 0.3617, 0.8382], ["O", 0.0805, 0.7195, 0.9716], ["N", 0.1463, 0.085, 0.6518], ["O", 0.1344, 0.0701, 0.7217], ["O", 0.7361, 0.4664, 0.4858], ["O", 0.8838, 0.8662, 0.9891], ["O", 0.0761, 0.0463, 0.7869], ["O", 0.435, 0.9647, 0.8872], ["N", 0.9596, 0.1855, 0.7447], ["O", 0.0074, 0.6194, 0.9165], ["O", 0.7132, 0.7288, 0.7428], ["B", 0.2201, 0.5686, 0.7256], ["O", 0.2189, 0.9538, 0.8819], ["B", 0.9974, 0.03, 0.5703], ["B", 0.3968, 0.2987, 0.4621], ["N", 0.3802, 0.6244, 0.5617], ["N", 0.7385, 0.3521, 0.6007], ["N", 0.4547, 0.0271, 0.4736], ["B", 0.8395, 0.1982, 0.7611], ["N", 0.3814, 0.1404, 0.5313], ["B", 0.7478, 0.8028, 0.491], ["O", 0.0751, 0.8868, 0.5024], ["O", 0.6779, 0.5175, 0.9548], ["O", 0.6463, 0.6467, 0.3979], ["B", 0.608, 0.137, 0.8268], ["O", 0.5343, 0.4541, 0.4241], ["B", 0.1329, 0.9342, 0.7889], ["O", 0.8623, 0.8554, 0.4948], ["O", 0.6034, 0.4721, 0.8232], ["O", 0.7132, 0.357, 0.8699], ["N", 0.0695, 0.9517, 0.5955], ["B", 0.8222, 0.7958, 0.7375], ["B", 0.1756, 0.2174, 0.892], ["B", 0.521, 0.8916, 0.9027], ["N", 0.1532, 0.5112, 0.9591], ["N", 0.4808, 0.4183, 0.6803], ["O", 0.3894, 0.8442, 0.9952], ["O", 0.9145, 0.1318, 0.8544], ["O", 0.7243, 0.1827, 0.9303], ["O", 0.5851, 0.2597, 0.8237], ["O", 0.906, 0.4228, 0.6416], ["O", 0.5226, 0.3028, 0.4699], ["O", 0.5242, 0.1763, 0.9046], ["O", 0.0269, 0.5275, 0.8021], ["O", 0.8888, 0.4615, 0.8483], ["O", 0.3013, 0.5363, 0.6982], ["N", 0.8403, 0.8403, 0.4004], ["B", 0.8089, 0.0765, 0.8664], ["B", 0.7891, 0.6304, 0.7343], ["O", 0.1402, 0.1357, 0.9838], ["N", 0.1336, 0.2088, 0.8509], ["B", 0.3983, 0.8907, 0.959], ["O", 0.2814, 0.9498, 0.5129], ["O", 0.6971, 0.2991, 0.4274], ["N", 0.6392, 0.8401, 0.8862], ["O", 0.0076, 0.5637, 0.681], ["B", 0.0159, 0.6508, 0.7096], ["B", 0.905, 0.3637, 0.9471], ["O", 0.8539, 0.774, 0.8994], ["B", 0.7849, 0.409, 0.6328], ["O", 0.8819, 0.388, 0.9112], ["N", 0.5394, 0.2834, 0.5653], ["B", 0.2998, 0.417, 0.8927], ["B", 0.4531, 0.1017, 0.44], ["O", 0.6939, 0.6755, 0.8376], ["B", 0.8262, 0.4044, 0.8761], ["O", 0.3103, 0.3706, 0.4777], ["B", 0.0556, 0.0964, 0.7512], ["O", 0.3051, 0.1511, 0.8992], ["B", 0.9877, 0.2752, 0.7153], ["N", 0.3098, 0.9794, 0.9484], ["O", 0.3442, 0.3484, 0.7303], ["B", 0.9545, 0.9145, 0.5113], ["B", 0.0038, 0.5324, 0.4554], ["O", 0.1636, 0.0617, 0.4704], ["O", 0.2814, 0.5835, 0.474], ["O", 0.3815, 0.89, 0.3938], ["O", 0.8908, 0.5138, 0.4333], ["B", 0.4774, 0.6012, 0.5402], ["N", 0.5682, 0.5719, 0.5186], ["O", 0.4765, 0.5794, 0.933], ["O", 0.7863, 0.3123, 0.7626], ["B", 0.2647, 0.6307, 0.8572], ["B", 0.1301, 0.3959, 0.9383], ["N", 0.974, 0.4655, 0.4888], ["N", 0.9147, 0.383, 0.7107], ["O", 0.9952, 0.9993, 0.4327], ["B", 0.1826, 0.2495, 0.8175], ["B", 0.5528, 0.9445, 0.4779], ["O", 0.3596, 0.3843, 0.9866], ["O", 0.5538, 0.2597, 0.9652], ["O", 0.5213, 0.0604, 0.812], ["B", 0.851, 0.4662, 0.4751], ["O", 0.8424, 0.3808, 0.9799], ["B", 0.9415, 0.6896, 0.8902], ["B", 0.2678, 0.3777, 0.76], ["B", 0.4413, 0.5878, 0.8955], ["O", 0.7038, 0.4603, 0.6603], ["B", 0.151, 0.5396, 0.7954], ["N", 0.2351, 0.8957, 0.8133], ["B", 0.5907, 0.3542, 0.4414], ["N", 0.1381, 0.6763, 0.7224], ["O", 0.0822, 0.2554, 0.6903], ["O", 0.273, 0.7528, 0.8668], ["O", 0.7536, 0.6767, 0.4939], ["O", 0.0269, 0.3199, 0.9563], ["N", 0.1947, 0.7448, 0.591], ["O", 0.9685, 0.6642, 0.8528], ["B", 0.4603, 0.2118, 0.5485], ["B", 0.5759, 0.5914, 0.9557], ["B", 0.7511, 0.9815, 0.7661], ["O", 0.454, 0.8575, 0.7966], ["B", 0.029, 0.1538, 0.8689], ["O", 0.2992, 0.7847, 0.756], ["B", 0.6392, 0.3197, 0.583], ["O", 0.0693, 0.1498, 0.9062], ["B", 0.7674, 0.867, 0.8952], ["B", 0.2555, 0.4726, 0.4919], ["O", 0.6519, 0.9209, 0.78], ["B", 0.3753, 0.4328, 0.7026], ["B", 0.0804, 0.6189, 0.9484], ["N", 0.8047, 0.9959, 0.9006], ["B", 0.8221, 0.4053, 0.7386], ["O", 0.537, 0.0664, 0.4122], ["B", 0.1759, 0.7727, 0.7465], ["B", 0.0984, 0.0669, 0.4377], ["O", 0.7058, 0.9976, 0.9631], ["O", 0.2192, 0.5918, 0.8237], ["N", 0.3187, 0.5447, 0.8848], ["N", 0.9012, 0.6978, 0.7238], ["B", 0.2077, 0.6434, 0.4499], ["N", 0.0056, 0.3527, 0.5509], ["O", 0.7039, 0.0899, 0.8471], ["N", 0.5225, 0.6384, 0.8677], ["O", 0.9341, 0.0048, 0.5384], ["B", 0.6201, 0.7288, 0.866], ["B", 0.6783, 0.5773, 0.5005], ["N", 0.1918, 0.3501, 0.9073], ["B", 0.3316, 0.8446, 0.7888], ["O", 0.7655, 0.1039, 0.773], ["B", 0.2425, 0.8702, 0.8537], ["B", 0.2896, 0.6842, 0.5765], ["N", 0.3663, 0.2069, 0.4332], ["N", 0.0141, 0.1459, 0.5903], ["O", 0.0935, 0.8524, 0.7619]]}, "definitions": "The barrier for holes is the channel's valence edge less the insulator's, and that for electrons is the insulator's conduction edge less the channel's. By our own rule, the glass's valence edge passes over one filled level for every 20 anions, which in oxides usually puts it 0.2 to 0.7 eV under the highest, and with nitrogen can put it further. Its conduction edge passes over up to as many empty levels that are spread over fewer than ten atoms.", "run_times": ["r²SCAN and HSE06 on the channel's crystal in our DFT code (8 atoms): 26 s on 16 vCPUs (Intel Xeon).", "melt, quench and vibrations of the glass with PET-MAD, 6 runs (136 atoms): 3,403 to 3,578 s each on 4 vCPUs (AMD EPYC).", "r²SCAN relaxation of the glass in our DFT code, 6 runs (136 atoms): 225 to 454 s each on 16 vCPUs (AMD EPYC).", "levels of the glass in our DFT code, once with HSE06 and twice with dielectric-dependent PBE0, 6 runs (136 atoms): 219 to 426 s each on 16 vCPUs (AMD EPYC, Intel Xeon).", "melt and quench of the insulator on the channel with PET-MAD, 10 runs (261 atoms): 1,593 to 4,394 s each on 16 vCPUs (AMD EPYC).", "r²SCAN relaxation of the stack in our DFT code, 10 runs (261 atoms): 129 to 452 s each on 16 vCPUs (AMD EPYC, Intel Xeon)."]}